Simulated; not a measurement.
{"formula": "Li4CuWO6", "space_group": "C2", "property": "refractive index and optical absorption", "method": {"name": "r²SCAN by independent particles, moved to HSE06's gap, without excitons, local fields, phonons or spin–orbit coupling", "program": "dft", "known_error": "We have no test on magnets, and in our tests on 54 other crystals with direct gaps over 1.2 eV, it missed the refractive index measured below the gap by 3% on average."}, "notes": ["The onsets share the error of HSE06's gap. In our tests on nine magnetic oxides of copper, HSE06's gap was always wider than the measured one, by 1.4 eV on average.", "The remaining notes are on the crystal's structure and ground state.", "r²SCAN can choose the wrong magnetic order, or give one to a crystal that really has none."], "caution": "Some of these results are doubtful; see the notes after them.", "structure": {"cell": {"a": 5.031, "b": 8.979, "c": 5.026, "beta": 107.72}, "sites": [["Li", "2a", 0, 0, 0], ["Li", "2a", 0, 0.3247, 0], ["Li", "2a", 0, 0.6747, 0], ["Li", "2b", 0, 0.1756, 0.5], ["Cu", "2b", 0, 0.8397, 0.5], ["W", "2b", 0, 0.5102, 0.5], ["O", "4c", 0.2258, 0.5008, 0.2593], ["O", "4c", 0.236, 0.6526, 0.738], ["O", "4c", 0.2417, 0.3482, 0.7214]], "relaxed_in": "r²SCAN", "starting_structure": "a calculated one from the Open Quantum Materials Database"}, "values": {"refractive_index_at_long_wavelengths": 1.99, "electronic_permittivity": 3.96, "refractive_index_at_589_nm": 2.04, "refractive_index_at_589_nm_by_polarisation": {"at 34° from c": 1.96, "along b": 2.01, "at 17° from a": 2.14}, "birefringence_at_long_wavelengths": 0.153, "birefringence_at_589_nm": 0.176, "abbe_number": 30, "onset_of_direct_absorption_at_1_per_μm_eV": 3.49, "onset_above_band_gap_eV": 0.09, "onset_of_direct_absorption_at_10_per_μm_eV": 4.72, "direct_absorption_at_589_nm_per_μm": 0, "efficiency_of_an_ideal_solar_cell_0.5_μm_thick_by_direct_absorption_percent": 0.7}, "ground_state": {"method": "r²SCAN", "program": "dft", "energy_above_hull_meV_per_atom": 68, "magnetic_order": "antiferromagnetic", "kind_of_order_is_decided_in_this_method": false}, "notes_on_the_results": {"notes": ["Every transition is moved up by 2.44 eV, which makes the least direct gap 3.48 eV, as in HSE06. The band gap in HSE06 is 3.41 eV, and without phonons nothing is absorbed between the two.", "The transition across r²SCAN's least direct gap is forbidden or nearly so: its Kane energy 2|p|²/m is under 0.01 eV. No transition at that point up to 3.0 eV higher has a mean Kane energy of 1 eV.", "Some polarisation reaches 1 per μm at 3.48 eV, and each has done so by 4.11 eV. But they don't all reach it at once until 4.30 eV.", "Up to 10 eV, the mean ε₂, smoothed by 0.1 eV, has peaks of 0.25 at 4.3 eV, 3.5 at 5.7 eV and 4.8 at 7.8 eV.", "The shift exceeds the gap that it corrects, so the strength of the absorption near the edge is uncertain. Where that absorption is strong, the index is uncertain too, even at long wavelengths. In a magnet one shift for all transitions is crude, and those within an ion's own shell, which colour many such crystals, are missing. If p, d or f levels of W form a band edge, spin–orbit coupling mixes them, which can brighten a weak or forbidden transition, though not one that parity forbids, and can shrink the spread between polarisations.", "The remaining notes are on the crystal's structure and ground state.", "The magnetic order is undecided, since the lowest states are too close to rank with confidence.", "The gap depends on the order: in r²SCAN and on the same k-points, another state, with a net moment of 1.0 μB per formula unit, has a gap that is 0.15 eV narrower.", "Without a U, the gap in r²SCAN of a compound with moments on an open d shell can be several times too narrow."]}, "run_times": {"this_property": ["HSE06 single point with band energies (24 atoms, 32 k-points, bands at 3 k-points, spin-polarised): 96 s on 16 vCPUs (Intel Xeon).", "r²SCAN single point with independent-particle optics (24 atoms, 225 k-points, 147 bands, k·p interpolation between the k-points, spin-polarised): 2.5 min on 16 vCPUs (Intel Xeon).", "r²SCAN single point with independent-particle optics (24 atoms, 225 k-points, 1 k-point for the optics, 39 empty bands, spin-polarised): 58 s on 16 vCPUs (Intel Xeon).", "Together these used 80 vCPU-minutes."]}}